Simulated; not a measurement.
{"formula": "La2Al2Ge", "space_group": "Cmcm", "property": "phonon-limited electrical resistivity", "method": {"name": "An attempt at harmonic phonons and their coupling to the electrons by linear response in r²SCAN, without spin–orbit coupling, and then at the Boltzmann equation, whose result our own script scales to the converged plasma energy", "program": "dft", "known_error": "In our tests it gave 0.35 to 1.6 times the measured resistivities of 37 compounds, and typically 0.85 times."}, "notes": ["The DFT code relaxed the crystal again in r²SCAN, where its volume is the same. Linear response gave its harmonic phonons and their coupling to the electrons, on a mesh that stands for a supercell 12 Å wide. The electrons' smearing of 0.4 eV, with which the phonons were calculated, can hide a weak charge-density wave. For the sums over the Fermi surface, the phonons and their coupling were interpolated onto a much denser mesh.", "The remaining notes are on the crystal's structure and ground state.", "r²SCAN can give a metal moments that are too large, or that the real one lacks, and can choose the wrong order."], "caution": "Some of these results are doubtful; see the notes after them.", "values": {"resistivity_300K_microohm_cm": null}, "structure": {"cell": {"a": 4.17, "b": 27.106, "c": 4.58}, "sites": [["La", "4c", 0, 0.0745, 0.25], ["La", "4c", 0, 0.705, 0.25], ["Al", "4c", 0, 0.3814, 0.25], ["Al", "4c", 0, 0.4766, 0.25], ["Ge", "4c", 0, 0.8268, 0.25]], "relaxed_in": "r²SCAN", "starting_structure": "a calculated one from the Materials Project"}, "ground_state": {"method": "r²SCAN", "program": "dft", "energy_above_hull_meV_per_atom": 2, "magnetic_order": "ferromagnetic", "kind_of_order_is_decided_in_this_method": false}, "notes_on_the_results": {"notes": ["No value is given. The ground state has moments, which a run in PBEsol didn't keep, and this calculation is of the crystal without them.", "The run for the linear response has 2.8 times as many states at the Fermi level as the ground state's, so its coupling could be that of another state. Relaxed again, its volume is the same. The run's numbers follow all the same. They may be far off.", "By the Boltzmann equation, phonons give a perfect crystal 116 μΩ cm at 300 K, as the inverse of its mean conductivity. It is 71.9 along a, 236 along b and 130 along c.", "Carriers, in r²SCAN: a plasma energy of 2.66 eV, 1.12 states per eV per atom at the Fermi level, and a root mean square speed of 0.25 × 10⁶ m/s. The plasma energy is a root mean square over directions. It is 3.50 along a, 1.78 along b and 2.41 along c. The density of states is averaged over much less than 0.1 eV, and a mean over that range differs from it.", "Scattering: λ = 0.71, and λ_tr = 0.79 with each collision counted by how much it turns the current. Half of λ_tr comes from phonons under 11.8 meV. The lifetime, by Drude's formula, is 5.97 fs.", "In μΩ cm, the resistivity is 1207 λ_tr over the square of the plasma energy in eV, times 0.97 for how fully 300 K excites the phonons, and times 0.88 for the rest: the current favours the states that scatter least, and the bands change within kT of the Fermi level. With only the temperature and the phonons' excitation changed, as in Ziman's formula, it rises by 0.353% per K at 300 K, and falls to 22 μΩ cm at 77 K, where that formula errs high. Half of the resistivity at 77 K comes from phonons under 11.0 meV.", "The mean free path, weighted by the current, is 2.48 nm. That is so short that a real crystal's resistivity would begin to saturate, below this value. A square wire 8 nm wide along a, the best of three directions at right angles, would have 83.0 μΩ cm, if its walls scatter every electron diffusely. Wires in other directions may differ: in our two tests on cubic metals, they gave up to 7% more in NiAl, and about twice as much in ReO₃.", "By Drude's formula, the resistivity is scaled from the plasma energy on the Fermi surface's mesh to the converged one. The mean free path isn't scaled, and its change with the mesh isn't given. With an eighth of the points on the mesh for the Fermi surface, the resistivity comes out 4% higher, and changes by up to 6% along single directions, and the wire's differs by 4%. That is usually mostly the coarser mesh's own error, and no error bar. The full mesh's density of states is within 3% of the converged one. The phonons' own mesh wasn't refined. The phonons were calculated directly at none of the wavevectors that would double the primitive cell, so an instability there could be missed.", "The Fermi level lies on a narrow peak, where the density of states is 74% above its mean over about 0.2 eV either way. The smeared phonons don't feel that peak, and scattering would wash it out, so λ may be too high. Spin fluctuations are left out, and if they are strong here they would add to the resistivity.", "The remaining notes are on the crystal's structure and ground state.", "The magnetic order is undecided, since the lowest states are too close to rank with confidence."]}, "run_times": {"this_property": ["r²SCAN single point, 2 runs (10 atoms): 8 s (48 k-points) and 26 s (432 k-points) on 4 vCPUs (Intel Xeon).", "r²SCAN relaxation (10 atoms, 160 k-points, 5 steps): 28 s on 4 vCPUs (Intel Xeon 6975P-C).", "r²SCAN DFPT electron–phonon coupling with its ground state, Boltzmann resistivity and Eliashberg equations (10 atoms, 243 k-points, 9-point q-mesh, 4,608-point fine k- and q-mesh): 3.3 h on 60 vCPUs (Intel Xeon).", "Together these used 196 vCPU-hours."]}}